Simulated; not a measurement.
{"material": "amorphous Ga₀.₉Mg₀.₁O₁.₄₅ on 4H-SiC", "family": "amorphous insulators on GaN and silicon carbide", "design": {"channel": "4H-SiC", "host": "Ga", "guest": "Mg", "share": 0.1, "nitrogen": 0}, "what": "one cell of amorphous Ga₀.₉Mg₀.₁O₁.₄₅", "formula": "Ga46Mg5O74", "method": "Quenched from the melt with the learned potential PET-MAD, which also gave the vibrations, and relaxed with its cell in r²SCAN (our DFT code). The gap with vibrations is from one snapshot, so its difference from the gap at rest is noisy. A gap is at Γ. It passes over one filled level for every 20 anions, and up to as many empty ones that are spread over fewer than ten atoms. The optical permittivity is from r²SCAN in VASP.", "check_against_measurements": {"summary": "Barriers for holes were compared with 18 photoemission values from three groups, mostly of simple oxides on GaN. A change of insulator within one group's values was 0.63 eV off, against 1.03 eV for predicting no change, but among the metal oxides alone it was hardly better than predicting no change. Barriers for electrons failed the same check (1.6 eV off, no better than no change), and oxynitrides, the interface's own dipole and the other properties are unchecked.", "properties": {"barrier for holes": {"bar": "missed, with an error in a change of 0.63 eV, where 0.5 was allowed and predicting no change gives 1.03", "least_change_taken_as_resolved": "0.65 eV"}}, "failed": {"barrier for electrons": "an error in a change of 1.63 eV, against a bar of 0.50 and 1.60 for predicting no change"}}, "known_limit": "Against 12 measured cases on GaN and SiC, ten of this method's conduction edges were within about 0.8 eV, as often high as low. MgO's was about 3 eV too low, and that of an oxide of Al and Ti 1.5 eV too high. So a change in the barrier for electrons between insulators was no better than predicting none.", "caveats": ["By our own rule, a cell is partly crystallised if its cations' strongest Bragg peak is over half a perfect crystal's. Glassy ones have 0.15 to 0.4 of it, and some lie between.", "The hybrid's gaps of these glasses can miss those of real films by about 2 eV either way. Silica's is 9.9 eV against a measured 8.9 (Afanas'ev and Stesmans, 2000), and MgO's barriers on GaN are 2.3 eV for holes and 0.1 for electrons, against a measured 1.2 and 2.8 (Supardan and colleagues, 2019)."], "quench_ps": 15.0, "partly_crystallised": false, "density_g_cm3": 4.761, "optical_permittivity_zz": 3.267, "gap_ev": {"r2scan": 2.792, "hse06": 3.954, "dielectric_dependent_pbe0": 5.262, "dielectric_dependent_pbe0_with_vibrations": 5.082}, "cations": {"Ga": {"anions_around": 4.326, "median_bond_angstrom": 1.874}, "Mg": {"anions_around": 5.0, "median_bond_angstrom": 2.062}}, "largest_force_left_ev_angstrom": 0.051, "structure_from_learned_potential": {"lattice_angstrom": [[11.621, 0.0, 0.0], [0.0, 11.621, 0.0], [0.0, 0.0, 11.621]], "sites_fractional": [["Ga", 0.6065, 0.5721, 0.7045], ["O", 0.8881, 0.3509, 0.5925], ["O", 0.3765, 0.733, 0.1785], ["O", 0.1942, 0.9561, 0.6232], ["Ga", 0.9328, 0.3957, 0.9545], ["Ga", 0.6056, 0.6101, 0.1179], ["O", 0.8359, 0.0407, 0.3887], ["Ga", 0.3907, 0.1229, 0.1488], ["Ga", 0.2169, 0.269, 0.0009], ["Ga", 0.28, 0.1479, 0.44], ["Ga", 0.2182, 0.9974, 0.9929], ["O", 0.7459, 0.2648, 0.7533], ["O", 0.3708, 0.4648, 0.187], ["O", 0.001, 0.931, 0.2677], ["O", 0.2278, 0.1855, 0.5885], ["Ga", 0.634, 0.2138, 0.2438], ["Ga", 0.3247, 0.6011, 0.1099], ["O", 0.4887, 0.1974, 0.6312], ["Ga", 0.3017, 0.8939, 0.7319], ["Ga", 0.1593, 0.6383, 0.7112], ["O", 0.8203, 0.7382, 0.9182], ["Ga", 0.1786, 0.9612, 0.2834], ["O", 0.9745, 0.7212, 0.1486], ["O", 0.1966, 0.5328, 0.8352], ["O", 0.4339, 0.8587, 0.9098], ["O", 0.3441, 0.2727, 0.3764], ["O", 0.8035, 0.0666, 0.702], ["Mg", 0.6172, 0.8235, 0.6461], ["O", 0.4586, 0.547, 0.7632], ["O", 0.0971, 0.3725, 0.9833], ["Mg", 0.0483, 0.5682, 0.2271], ["O", 0.7822, 0.7644, 0.4043], ["O", 0.1695, 0.5978, 0.1031], ["Ga", 0.0218, 0.8677, 0.1229], ["O", 0.941, 0.2698, 0.3755], ["O", 0.9274, 0.4523, 0.2002], ["O", 0.9867, 0.1936, 0.1512], ["O", 0.6909, 0.9484, 0.9584], ["O", 0.6477, 0.4299, 0.6349], ["Ga", 0.0539, 0.8529, 0.8513], ["Ga", 0.7277, 0.0861, 0.8474], ["O", 0.3935, 0.0363, 0.4724], ["O", 0.5971, 0.4562, 0.0886], ["Ga", 0.4847, 0.0336, 0.6019], ["Ga", 0.6709, 0.7943, 0.917], ["Ga", 0.8912, 0.2063, 0.6733], ["Mg", 0.4495, 0.8477, 0.0776], ["Ga", 0.676, 0.9756, 0.1171], ["Ga", 0.7717, 0.6378, 0.5053], ["Ga", 0.8836, 0.9376, 0.6519], ["O", 0.5864, 0.7282, 0.7972], ["O", 0.2048, 0.8993, 0.8694], ["O", 0.1351, 0.4078, 0.2653], ["O", 0.1534, 0.7206, 0.5731], ["O", 0.2966, 0.7305, 0.7484], ["O", 0.8423, 0.5076, 0.4374], ["Ga", 0.4275, 0.702, 0.8409], ["O", 0.897, 0.6412, 0.6041], ["O", 0.8106, 0.3403, 0.036], ["Ga", 0.4626, 0.3772, 0.0875], ["Ga", 0.4732, 0.9884, 0.3359], ["O", 0.5908, 0.1022, 0.3477], ["O", 0.7871, 0.8238, 0.7044], ["O", 0.1914, 0.8383, 0.3862], ["O", 0.0072, 0.9681, 0.7512], ["Ga", 0.8037, 0.419, 0.7179], ["Ga", 0.6273, 0.2742, 0.6423], ["O", 0.5048, 0.2364, 0.1535], ["Ga", 0.111, 0.0921, 0.654], ["Ga", 0.9931, 0.5436, 0.5193], ["O", 0.978, 0.1111, 0.5641], ["O", 0.997, 0.9268, 0.9798], ["O", 0.5845, 0.645, 0.2753], ["O", 0.1782, 0.9187, 0.1276], ["Ga", 0.852, 0.1876, 0.0762], ["O", 0.4567, 0.8986, 0.6776], ["Ga", 0.1128, 0.8645, 0.5252], ["O", 0.9624, 0.5518, 0.9733], ["Ga", 0.4387, 0.7024, 0.3223], ["Ga", 0.6609, 0.7829, 0.3038], ["O", 0.3448, 0.0668, 0.7697], ["Ga", 0.8746, 0.662, 0.0445], ["Mg", 0.0057, 0.0879, 0.8841], ["O", 0.3321, 0.0303, 0.2655], ["O", 0.6333, 0.6658, 0.5738], ["Ga", 0.8791, 0.8864, 0.3592], ["O", 0.0397, 0.2009, 0.752], ["Ga", 0.2015, 0.675, 0.4276], ["Ga", 0.773, 0.4347, 0.1649], ["O", 0.3887, 0.5976, 0.9645], ["Ga", 0.1195, 0.5349, 0.9713], ["O", 0.7201, 0.34, 0.2866], ["Ga", 0.2784, 0.3526, 0.2636], ["O", 0.6303, 0.9804, 0.5568], ["O", 0.0276, 0.7107, 0.7917], ["O", 0.1359, 0.0863, 0.3788], ["O", 0.7632, 0.5917, 0.13], ["Ga", 0.3413, 0.2123, 0.7002], ["O", 0.7256, 0.125, 0.1455], ["O", 0.2717, 0.2353, 0.1457], ["Ga", 0.8136, 0.3477, 0.4414], ["O", 0.1529, 0.134, 0.9523], ["O", 0.575, 0.1097, 0.839], ["O", 0.3417, 0.6202, 0.4054], ["O", 0.1017, 0.5051, 0.628], ["Ga", 0.4584, 0.0149, 0.8749], ["O", 0.5912, 0.7489, 0.0495], ["O", 0.0649, 0.6072, 0.3897], ["O", 0.7119, 0.2325, 0.5077], ["Ga", 0.3496, 0.4631, 0.8443], ["O", 0.2794, 0.3403, 0.7604], ["O", 0.3695, 0.0475, 0.0112], ["Ga", 0.9787, 0.1197, 0.4067], ["O", 0.52, 0.8379, 0.366], ["Mg", 0.1032, 0.372, 0.737], ["O", 0.5233, 0.9759, 0.1655], ["O", 0.957, 0.8864, 0.5131], ["Ga", 0.8617, 0.6876, 0.7591], ["O", 0.7522, 0.8786, 0.2185], ["Ga", 0.7013, 0.0812, 0.4618], ["Ga", 0.0076, 0.322, 0.2381], ["O", 0.3597, 0.3537, 0.9668], ["O", 0.7577, 0.5612, 0.7754], ["O", 0.9404, 0.3967, 0.8015], ["O", 0.8541, 0.131, 0.931]]}, "structure_after_r2scan": {"lattice_angstrom": [[11.499, -0.236, 0.225], [-0.236, 11.459, 0.246], [0.225, 0.246, 11.96]], "sites_fractional": [["Ga", 0.6066, 0.5731, 0.7118], ["O", 0.9045, 0.372, 0.5731], ["O", 0.3727, 0.7306, 0.179], ["O", 0.1976, 0.958, 0.6309], ["Ga", 0.9238, 0.4021, 0.9368], ["Ga", 0.6069, 0.6122, 0.1208], ["O", 0.8453, 0.036, 0.3972], ["Ga", 0.3805, 0.1196, 0.1458], ["Ga", 0.2045, 0.2664, 0.0105], ["Ga", 0.2849, 0.1433, 0.4427], ["Ga", 0.2148, 0.9945, 0.9906], ["O", 0.7588, 0.2751, 0.7356], ["O", 0.3702, 0.4627, 0.1824], ["O", 0.0035, 0.9196, 0.2752], ["O", 0.2386, 0.1861, 0.5882], ["Ga", 0.6289, 0.2079, 0.2292], ["Ga", 0.3226, 0.6002, 0.1092], ["O", 0.4944, 0.1948, 0.628], ["Ga", 0.3009, 0.9004, 0.7415], ["Ga", 0.1644, 0.6403, 0.7154], ["O", 0.8251, 0.7415, 0.915], ["Ga", 0.1739, 0.9585, 0.285], ["O", 0.9778, 0.7164, 0.1451], ["O", 0.1949, 0.5288, 0.839], ["O", 0.4301, 0.8636, 0.9113], ["O", 0.3471, 0.2695, 0.368], ["O", 0.8069, 0.0687, 0.7129], ["Mg", 0.622, 0.8281, 0.6494], ["O", 0.4572, 0.5528, 0.7677], ["O", 0.0865, 0.3675, 0.9784], ["Mg", 0.0453, 0.568, 0.2373], ["O", 0.7814, 0.7642, 0.4083], ["O", 0.1657, 0.5904, 0.1045], ["Ga", 0.014, 0.8708, 0.1289], ["O", 0.9363, 0.2694, 0.3716], ["O", 0.9271, 0.452, 0.1986], ["O", 0.9839, 0.1922, 0.148], ["O", 0.693, 0.9511, 0.9547], ["O", 0.6517, 0.4368, 0.6345], ["Ga", 0.0438, 0.8504, 0.858], ["Ga", 0.7297, 0.0878, 0.8525], ["O", 0.397, 0.0313, 0.4679], ["O", 0.5959, 0.4603, 0.0819], ["Ga", 0.4895, 0.0333, 0.5894], ["Ga", 0.6745, 0.7947, 0.9161], ["Ga", 0.8998, 0.2182, 0.6741], ["Mg", 0.4469, 0.8488, 0.0742], ["Ga", 0.6741, 0.9687, 0.1115], ["Ga", 0.7619, 0.6246, 0.5041], ["Ga", 0.8905, 0.9473, 0.6577], ["O", 0.5885, 0.7374, 0.8009], ["O", 0.1982, 0.8925, 0.8771], ["O", 0.1327, 0.4036, 0.2671], ["O", 0.1623, 0.7204, 0.5762], ["O", 0.2976, 0.7348, 0.7541], ["O", 0.797, 0.5097, 0.4115], ["Ga", 0.4271, 0.7089, 0.8448], ["O", 0.8818, 0.6023, 0.6098], ["O", 0.8091, 0.3454, 0.0344], ["Ga", 0.4593, 0.3786, 0.0828], ["Ga", 0.4726, 0.9815, 0.3295], ["O", 0.596, 0.0964, 0.3417], ["O", 0.7946, 0.8207, 0.6989], ["O", 0.1922, 0.835, 0.389], ["O", 0.0093, 0.9737, 0.7589], ["Ga", 0.8111, 0.4383, 0.7017], ["Ga", 0.6354, 0.2767, 0.637], ["O", 0.4989, 0.2344, 0.1477], ["Ga", 0.1143, 0.0948, 0.6588], ["Ga", 0.0004, 0.5159, 0.5393], ["O", 0.9805, 0.1168, 0.5715], ["O", 0.9905, 0.9254, 0.9845], ["O", 0.582, 0.6437, 0.2722], ["O", 0.1719, 0.9252, 0.1307], ["Ga", 0.8533, 0.1919, 0.0709], ["O", 0.4584, 0.9086, 0.6847], ["Ga", 0.1277, 0.8672, 0.53], ["O", 0.9633, 0.5565, 0.9654], ["Ga", 0.4353, 0.6972, 0.3173], ["Ga", 0.6664, 0.7809, 0.3038], ["O", 0.3373, 0.0699, 0.7815], ["Ga", 0.8804, 0.6653, 0.0401], ["Mg", 0.0049, 0.0903, 0.8842], ["O", 0.3304, 0.0257, 0.2683], ["O", 0.6342, 0.6707, 0.5839], ["Ga", 0.8933, 0.8822, 0.3862], ["O", 0.0454, 0.2078, 0.7494], ["Ga", 0.1961, 0.6678, 0.4354], ["Ga", 0.7739, 0.4363, 0.1602], ["O", 0.3825, 0.6, 0.9644], ["Ga", 0.1194, 0.5318, 0.977], ["O", 0.7176, 0.331, 0.2744], ["Ga", 0.2747, 0.3475, 0.2623], ["O", 0.6366, 0.9818, 0.5531], ["O", 0.0249, 0.7154, 0.7811], ["O", 0.1367, 0.0808, 0.3879], ["O", 0.7645, 0.595, 0.1291], ["Ga", 0.3466, 0.213, 0.6998], ["O", 0.7211, 0.1223, 0.1346], ["O", 0.2594, 0.2289, 0.1496], ["Ga", 0.8077, 0.3537, 0.4238], ["O", 0.1504, 0.1325, 0.9521], ["O", 0.5789, 0.1232, 0.8433], ["O", 0.3318, 0.6099, 0.3994], ["O", 0.1187, 0.5049, 0.6364], ["Ga", 0.4572, 0.0236, 0.8756], ["O", 0.5871, 0.749, 0.0451], ["O", 0.0578, 0.5901, 0.4045], ["O", 0.7172, 0.2342, 0.5042], ["Ga", 0.3475, 0.4623, 0.8484], ["O", 0.2896, 0.3401, 0.7607], ["O", 0.3675, 0.0469, 0.013], ["Ga", 0.9838, 0.1261, 0.4175], ["O", 0.5201, 0.8318, 0.3641], ["Mg", 0.1167, 0.3763, 0.751], ["O", 0.5201, 0.9719, 0.164], ["O", 0.9687, 0.8872, 0.5256], ["Ga", 0.8602, 0.6854, 0.758], ["O", 0.7527, 0.8721, 0.2032], ["Ga", 0.7052, 0.0851, 0.451], ["Ga", 0.0036, 0.3195, 0.2311], ["O", 0.352, 0.3538, 0.9714], ["O", 0.7503, 0.5588, 0.7886], ["O", 0.9429, 0.4064, 0.7885], ["O", 0.8565, 0.146, 0.927]]}, "run_times": ["r²SCAN and HSE06 on the channel's crystal in our DFT code (8 atoms): 8 s on 16 vCPUs (Intel Xeon).", "melt, quench and vibrations of the glass with PET-MAD, 6 runs (125 atoms): 1,055 to 1,255 s each on 4 vCPUs (Intel Xeon).", "r²SCAN relaxation of the glass in our DFT code, 6 runs (125 atoms): 165 to 654 s each on 16 vCPUs (AMD EPYC, Intel Xeon).", "levels of the glass in our DFT code, once with HSE06 and twice with dielectric-dependent PBE0, 6 runs (125 atoms): 412 to 789 s each on 16 vCPUs (AMD EPYC, Intel Xeon).", "melt and quench of the insulator on the channel with PET-MAD, 10 runs (295 atoms): 1,247 to 1,895 s each on 16 vCPUs (AMD EPYC, Intel Xeon).", "r²SCAN relaxation of the stack in our DFT code, 10 runs (391 atoms): 173 to 507 s each on 16 vCPUs (AMD EPYC, Intel Xeon)."]}